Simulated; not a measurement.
{"formula": "Tl2MgCrF6", "space_group": "I4/mmm", "property": "relaxed structure and formation energy", "method": {"name": "r²SCAN+U (U = 1 eV on Cr)", "program": "our DFT code", "known_error": "On oxides and halides with a U in our tests, it missed measured formation enthalpies by 0.03 eV per atom and volumes by 1% on average. Its competing phases and elements may have used any of our builds. Put on one zero, their energies agreed within 0.13 meV per atom in nine of ten, but about one magnetic run in fifty ended in another state."}, "notes": ["A learned potential took the relaxation's first steps, and DFT finished it. No distortion of lower symmetry was looked for, except any that an order of spins or orbitals brings, so the crystal may be unstable against one.", "The values with spin–orbit coupling rest on a further run, with no atom moved and the spins started along c. All the others leave it out. In our tests on six compounds, our DFT code and VASP differed by 0.01 eV per atom on average in the coupling's effect on the formation energy.", "The hull is built from a list of measured and predicted phases of these elements, in the same method. Most of those were relaxed by a learned potential and then loosely by DFT, which in a few left the potential's cell as it was.", "The energies of the metals with a U, and of O₂, F₂ and Cl₂, each have a shift that is fitted to measured formation enthalpies.", "In our tests on fluorides of Cr and Co, the method favoured the metal's higher valence by about 0.2 eV per metal atom, which bears on the energy above the hull.", "A label such as F1 counts that element's sites, in the structure's order.", "The formation energy is relative to hcp Tl, hcp Mg, Cr's fitted energy and F₂'s fitted energy.", "Our list of phases has no other structure of this formula, so none was compared.", "In our tests on five chlorides and bromides, the gap in r²SCAN with a U was up to 1.5 eV too narrow. We have tested no fluoride, whose gap may be several eV too narrow.", "With spin–orbit coupling a gap in r²SCAN+U is usually too narrow, so it needn't be nearer the real one than the gap without.", "r²SCAN+U can choose the wrong magnetic order, or give one to a crystal that really has none."], "caution": "Some of these results are doubtful; see the notes after them.", "structure": {"cell": {"a": 5.962, "c": 8.044}, "sites": [["Tl", "4d", 0, 0.5, 0.25], ["Mg", "2a", 0, 0, 0], ["Cr", "2b", 0, 0, 0.5], ["F", "4e", 0, 0, 0.2532], ["F", "8h", 0.2378, 0.2378, 0]], "relaxed_in": "r²SCAN+U (U = 1 eV on Cr)", "before_relaxation": {"source": "a calculated one from the Alexandria database", "space_group": "I4/mmm", "cell": {"a": 6.055, "c": 8.205}, "sites": [["Tl", "4d", 0, 0.5, 0.25], ["Mg", "2a", 0, 0, 0], ["Cr", "2b", 0, 0, 0.5], ["F", "4e", 0, 0, 0.2524], ["F", "8h", 0.2379, 0.2379, 0]]}}, "values": {"formation_energy_eV_per_atom": -2.739, "energy_above_hull_meV_per_atom": 51, "band_gap_eV": 1.11, "gap_is_direct": true, "least_direct_gap_eV": 1.11, "density_g_per_cm3": 6.96, "volume_Å3_per_atom": 14.29, "magnetic_order": "ferromagnetic", "kind_of_order_is_decided_in_this_method": false, "net_moment_μB_per_formula_unit": 4.0, "formation_energy_with_spin_orbit_eV_per_atom": -2.7, "band_gap_with_spin_orbit_eV": 1.0, "dimensions_of_bonding": 3, "is_polar": false, "nearest_neighbours_Å": {"Cr–F": 1.99, "Mg–F": 2.0, "Tl–F": 2.92}, "neighbours": {"Tl": "12 F (8 at 2.92 and 4 at 2.98 Å) [TlF₁₂ cuboctahedron]", "Mg": "6 F (4 at 2.00 and 2 at 2.04 Å) [MgF₆ octahedron]", "Cr": "6 F (2 at 1.99 and 4 at 2.21 Å) [CrF₆ octahedron, uneven bonds]", "F1": "1 Cr at 1.99 Å, 1 Mg at 2.04 Å and 4 Tl at 2.98 Å", "F2": "1 Mg at 2.00 Å, 1 Cr at 2.21 Å and 4 Tl at 2.92 Å"}, "shortest_distances_of_other_pairs_Å": {"Tl–Mg": 3.6, "Tl–Cr": 3.6}, "lowest_mixture_of_other_formulas": [{"formula": "TlCrF4", "space_group": "C2/c", "share_of_atoms": 0.6, "formation_energy_eV_per_atom": -2.726, "structure_is_by_analogy": true}, {"formula": "MgF2", "space_group": "P4_2/mnm", "share_of_atoms": 0.3, "formation_energy_eV_per_atom": -3.849, "structure_is_from": "the Materials Project"}, {"formula": "Tl", "share_of_atoms": 0.1}], "energy_above_that_mixture_meV_per_atom": 51}, "notes_on_the_results": {"notes": ["Another state ties with parallel spins, which are shown by convention.", "The lowest orders that were compared lie within 1 meV per magnetic atom of each other, so in this method the crystal would order only below about 10 K, if at all, unless other pairs of spins couple more strongly.", "Through its 12 F, Tl shares faces with 6 Tl, 4 Mg and 4 Cr, and corners with 12 Tl. Through its 6 F, Mg shares faces with 8 Tl, and corners with 6 Cr. Through its 6 F, Cr shares faces with 8 Tl, and corners with 6 Mg.", "The magnetic order is undecided, since the lowest states are too close to rank with confidence.", "The gap depends on the order: in r²SCAN+U and on the same k-points, another state, with opposed spins and no net moment, has a gap that is 0.28 eV wider.", "Occupations of the d shells' natural orbitals, out of 1 for each spin, with U = 1 eV on Cr: Cr, majority 0.99 × 3, 0.98, 0.15 and minority 0.11, 0.07, 0.04 × 2, 0.03.", "The electrons with a U may settle in several states, and this is the lowest that a search found in this cell.", "The band gap is direct, at the zone-boundary point k = (0, 0, 1). Both edges of the gap belong to the majority spin. Here k is in the reciprocal axes of the conventional cell."]}, "run_times": {"relaxation_and_ground_state": ["The learned potential PET-OMat, first guess at the structure, which DFT may not use (10 atoms): 14 s on 4 vCPUs (AMD EPYC).", "Our DFT code, r²SCAN+U single point, 9 runs (spin-polarised): from 9 s (10 atoms, 4×4×4 k-mesh, light settings) to 23 s (20 atoms, 32 k-points, light settings) on 4 vCPUs (Intel Xeon), summing to 2.1 min.", "Our DFT code, r²SCAN+U search for the lowest filling of the orbitals, 2 runs (10 atoms, 16 k-points, spin-polarised, light settings): 7 to 8 s each on 4 vCPUs (Intel Xeon).", "Our DFT code, r²SCAN+U relaxation (10 atoms, 75 k-points, spin-polarised, 9 steps): 22 s on 4 vCPUs (Intel Xeon).", "Our DFT code, r²SCAN+U relaxation, 3 runs (spin-polarised, 2 steps): from 10 s (10 atoms, 7×7×7 k-mesh) to 27 s (20 atoms, 192 k-points) on 16 vCPUs (Intel Xeon), summing to 47 s.", "Our DFT code, r²SCAN+U single point with band energies (10 atoms, 384 k-points, bands at 59 k-points, spin-polarised): 13 s on 16 vCPUs (Intel Xeon).", "Our DFT code, r²SCAN+U single point with band energies, 3 runs (10 atoms, spin-polarised): from 16 s (75 k-points, bands at 12 k-points) to 34 s (384 k-points, bands at 29 k-points) on 4 vCPUs (Intel Xeon), summing to 70 s.", "Our DFT code, r²SCAN+U+SOC single point with band energies (10 atoms, 75 k-points, bands at 12 k-points): 27 s on 4 vCPUs (Intel Xeon).", "Our DFT code, r²SCAN+U+SOC single point with band energies (10 atoms, 75 k-points, with a search for the band edges over many further k-points): 21 s on 16 vCPUs (Intel Xeon).", "Together these used 40 vCPU-minutes."]}}